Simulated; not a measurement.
{"property": "charge levels of a point defect", "host": "bulk 2H-MoS₂", "formula": "MoS2", "space_group": "P6_3/mmc", "defect": "Cl on a site of S", "symbol": "Cl_S", "method": "The defects' values and the gaps are calculated by DFT, and not measured. The main ones are the hybrid HSE06's, with r²SCAN's beside them where those were obtained. The program is the DFT code, a plane-wave PAW code, at 420 eV, with one mean-value k-point in each supercell. In every functional the cell is held at the measured lattice, and the host's sites and the distances between them are r²SCAN's. At each charge r²SCAN relaxed many starts in the small cell (sites, bonds made or broken, spins and random moves), and the best of those in the main cell. HSE06 then relaxed the best few at the charges that might be stable, with further starts where a carrier might settle on one atom. Charged cells have Kumagai and Oba's correction (Phys. Rev. B 89, 195205), by our own code, with the static permittivity. Band edges are the perfect crystal's in the same functional, a hybrid's from a coarse mesh plus r²SCAN's change to a fine one, and they aren't shifted to the measured gap. As a check of the size, r²SCAN's lowest structures were relaxed again in the large cell. There is no spin–orbit coupling, dispersion term or vibrational energy. Each run's spin is collinear and fixed. Open shells with no net spin were tried only on dangling bonds in a covalent crystal, or where some moments had turned over by themselves. Holes on separate anions were mostly tried only with parallel spins, so their net spin is undecided.", "known_error": "Against 60 measured levels of pairs, most of them in Si and none a deep one in an oxide, this method's HSE06 missed by 0.09 eV on average and by at most 0.42, so close levels or spins may be in the wrong order, and 14 of the 60 came out metastable or at or beyond a band's edge. Against 18 measured binding energies HSE06 missed by 0.21 eV on average and by at most 0.74, nearly always binding too strongly. Other functionals' values weren't checked against measurements. Levels in wide-gap oxides and nitrides are probably less sure, since they move with the share of exact exchange. The large cell moved about 95% of r²SCAN's levels and bindings by 0.09 eV or less, though it tends to move a layered host's further. Searching 61 defects again, with three times the random moves, found a lower state in HSE06 for 5 of them, by 0.2 to 0.5 eV, and at 7 of 183 stable charges.", "definitions": "Each charge has the lowest sites, shape and spin that were found for it, so a level may join states on unlike sites. Levels are thermodynamic. Stable charges, structures and unlabelled values are HSE06's. A level at or just beyond an edge is of a localised state, and may lie inside the real gap, above all where HSE06's is too narrow. Another functional's values are for the same charges, from its own valence band, and may lie outside its own gap. They're left out where no such state was obtained in it, or its lowest isn't counted. A state isn't counted if a carrier has over 30% of its weight spread on the far half of the atoms, so shallow, hydrogen-like levels are missing, and such a donor or acceptor shows as charged across the gap. Nor is one in which the host breaks down at an extreme charge, by joining its anions with more holes than the parts bring or by further atoms leaving their sites, though most that have a milder charge's shape do count, as do most pairs with v_O at +2. Such states weren't searched in full. A state's energy is its cell's less the perfect cell's, with its electrons exchanged at the valence band's top and no reservoir for its atoms. Its nearest atoms are in Å from its middle. An atom's moment is the spin in its share of the cell, which can be a neighbour's dangling bond's. A small v is a vacancy.", "notes_with_values_in_HSE06_unless_they_name_another_method": [], "band_gap_eV": {"HSE06": 1.44, "r2SCAN": 1.0}, "stable_charges_in_HSE06": [1, 0], "charge_transition_levels": [{"transition": "(+1/0)", "above_valence_band_eV": {"HSE06": 0.89, "r2SCAN": 0.69, "r2SCAN_in_the_large_cell": 0.71}, "below_conduction_band_in_HSE06_eV": 0.55}], "states": [{"method": "HSE06", "charge": 1, "stable_for_fermi_levels_eV": [0.0, 0.89], "net_spin_μB": 0, "structure": "One Cl lies on a 3-fold site of S, with 3 Mo at 2.45 Å and 1 S at 3.10 Å.", "energy_eV": {"HSE06": -177.133}, "of_which_Kumagai_Oba_correction_eV": 0.141, "nearest_atoms": ["Cl 0.00 0.00 0.00", "Mo 0.00 -1.85 1.60", "Mo -1.60 0.93 1.60", "Mo 1.60 0.93 1.60", "S 0.00 0.00 3.10", "S -3.19 0.00 0.07", "S 3.19 0.00 0.07", "S 1.59 2.76 0.07", "S -1.59 2.76 0.07", "S 1.59 -2.76 0.07", "S -1.59 -2.76 0.07"]}, {"method": "HSE06", "charge": 0, "stable_for_fermi_levels_eV": [0.89, 1.44], "net_spin_μB": 1, "structure": "One Cl lies on a 3-fold site of S, with 3 Mo at 2.46 to 2.75 Å and 2 S at 3.08 Å. Its largest moments, in μB, are 0.74 on Mo, 0.10 on Mo and 0.10 on Mo.", "energy_eV": {"HSE06": -176.242}, "of_which_Kumagai_Oba_correction_eV": 0, "nearest_atoms": ["Cl 0.00 0.00 0.00", "Mo 1.48 -1.00 1.69", "Mo -0.12 1.78 1.69", "Mo -1.78 -1.03 1.82", "S 1.47 2.69 0.18", "S 3.07 -0.07 0.18", "S -1.73 2.68 0.18", "S 1.46 -2.84 0.18", "S -0.13 -0.08 3.21", "S -3.29 -0.09 0.22", "S -1.72 -2.81 0.22"]}, {"method": "HSE06", "charge": -1, "stable_for_fermi_levels_eV": null, "net_spin_μB": 0, "structure": "One Cl lies 0.46 Å from a 3-fold site of S, with 3 Mo at 2.47 to 3.04 Å and 2 S at 2.96 to 2.97 Å.", "energy_eV": {"HSE06": -174.673}, "of_which_Kumagai_Oba_correction_eV": 0.136}], "search": {"charges_tried": [-3, -2, -1, 0, 1, 2, 3], "r2SCAN_relaxations_in_the_small_cell": 278, "r2SCAN_relaxations_in_the_main_cell": 20, "HSE06_relaxations": 3}, "host_crystal": {"lattice": "measured (Physical Review B 65, 0921051, 2002), with the atoms relaxed in r²SCAN", "primitive_cell_Å": ["3.1690 0.0000 0.0000", "-1.5845 2.7444 0.0000", "0.0000 0.0000 12.3240"], "atoms_Å": ["Mo 0.0000 1.8296 3.0810", "Mo 1.5845 0.9148 9.2430", "S 0.0000 1.8296 7.6898", "S 1.5845 0.9148 4.6342", "S 1.5845 0.9148 1.5278", "S 0.0000 1.8296 10.7962"], "static_permittivity_in_r2SCAN_xx_yy_zz": [14.9, 14.9, 6.0], "supercells": {"small": {"atoms": 72, "nearest_image_Å": 11}, "main": {"atoms": 120, "nearest_image_Å": 12.7, "matrix": [[4, 0, 0], [0, -1, -1], [3, 5, 0]], "k_point": [0.23, 0.27, 0.25]}, "large": {"atoms": 240, "nearest_image_Å": 17.6}}}, "run_times": ["search of many r²SCAN relaxations, four at a time, in the small cell, 7 runs (72 atoms): 500 to 1,418 s each on 16 vCPUs (AMD EPYC).", "r²SCAN relaxation, in the main cell, 21 runs: 47 to 490 s each on 8 vCPUs (AMD EPYC).", "HSE06 band edges, in the primitive cell (6 atoms): 14 s on 32 vCPUs (AMD EPYC).", "r²SCAN band edges, in the primitive cell, 2 runs (6 atoms): 10 s each on 32 vCPUs (AMD EPYC).", "HSE06 relaxation, in the main cell, 4 runs: 6 to 12 s each on one H100.", "r²SCAN relaxation, in the large cell: 50 s on 32 vCPUs (AMD EPYC).", "r²SCAN relaxation, in the large cell, 3 runs: 5 to 9 s each on one H100."]}